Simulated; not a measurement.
{"property": "energy of a planar fault", "host": "InN", "host_structure": "wurtzite", "fault": "I2 stacking fault on (0 0 0 1)", "condition": "10×10²⁰ free electrons per cm³", "series": ["The I2 stacking fault on (0 0 0 1) in wurtzite InN, by free carriers"], "definition": "The energy is the excess over the perfect crystal, for each unit of the fault's area. The carriers have a uniform background of opposite charge in place of dopants, in the neutral crystal's lattice. The smearing weakens their binding, and a deep level can draw only on the carriers of this short cell.", "method": "r²SCAN, with plane waves and PAW, in a periodic cell of 36 atoms with no vacuum, and one fault in its 52 Å. The stacking defines the structure, so none was searched for. The atoms and the cell relaxed along the normal, keeping the threefold symmetry. The plane waves faded out smoothly about a cutoff of 510 eV, with Gaussian smearing of 0.1 eV, and energies are taken to zero width. It was relaxed on 14×14×1 (generalised) k-points, and its energy is on 29×29×2 (generalised). The DFT code's search for lower electronic states ran on each final structure, on the coarser mesh, and included magnetic ones. HSE06, PBEsol and LDA repeated it as single points on r²SCAN's structures, at 480, 480 and 480 eV. The structures were scaled by 0.998 for PBEsol and 0.988 for LDA, which brings the pure host to that functional's own volume. HSE06 took the coarser mesh, and its energies add r²SCAN's change from that to the finer one. There is no spin–orbit coupling, and no vibration or temperature. Neighbours are listed out to 2.64 Å, or to 1.22 times the nearest one's distance if that is more.", "known_errors": "Against measured intrinsic, I2 and single Shockley faults in 20 semiconductors, the median error was 10% (6 mJ/m²) in r²SCAN, 11% in HSE06, 18% in PBEsol and 29% in LDA. r²SCAN missed by a factor of 1.7 to 4.6 in ZnO, where it was low, and in GaN, InN, BeO, ZnS and ZnSe, where it was high. Other stackings' energies weren't checked. Cells half as long again moved 14 faults' energies by 1.2 mJ/m² (0.5%) on average, and at most by 9 (2.5%). The effect of strain or of carriers hasn't been checked against measurements.", "fault_energy_mJ_per_m2": {"r2SCAN": 71.6, "HSE06": 86.5, "PBEsol": 58.1, "LDA": 57.3}, "agreement": "The methods agree on the sign. They span 29.2, or 43% of their mean size.", "at_the_fault_r2SCAN": {"energy_for_each_cell_of_the_plane_meV": 48.7, "area_of_that_cell_ang2": 10.9, "on_the_coarser_mesh_mJ_per_m2": 77.5, "expansion_along_the_normal_ang": 0.032, "layers_by_cubic_or_hexagonal_stacking": "hhhhhhhhcchhhhhhhh", "nearest_inequivalent_atoms": [{"element": "In", "height_ang": -5.39, "stacking": "hexagonal", "neighbours_ang": "4 N at 2.163", "bader_charge_e": 1.54}, {"element": "N", "height_ang": -3.23, "stacking": "hexagonal", "neighbours_ang": "4 In at 2.165", "bader_charge_e": -1.56}, {"element": "In", "height_ang": -2.53, "stacking": "cubic", "neighbours_ang": "3 N at 2.165, 1 N at 2.171", "bader_charge_e": 1.53}, {"element": "N", "height_ang": -0.35, "stacking": "cubic", "neighbours_ang": "3 In at 2.166, 1 In at 2.171", "bader_charge_e": -1.55}, {"element": "In", "height_ang": 0.35, "stacking": "cubic", "neighbours_ang": "3 N at 2.166, 1 N at 2.173", "bader_charge_e": 1.51}, {"element": "N", "height_ang": 2.52, "stacking": "cubic", "neighbours_ang": "3 In at 2.164, 1 In at 2.173", "bader_charge_e": -1.56}, {"element": "In", "height_ang": 3.22, "stacking": "hexagonal", "neighbours_ang": "3 N at 2.164, 1 N at 2.169", "bader_charge_e": 1.52}, {"element": "N", "height_ang": 5.39, "stacking": "hexagonal", "neighbours_ang": "3 In at 2.162, 1 In at 2.169", "bader_charge_e": -1.56}]}, "perfect_crystal_r2SCAN": {"space_group": "P6_3mc (186)", "unstrained_cell_to_which_the_indices_refer": {"a_ang": 3.548, "b_ang": 3.548, "c_ang": 5.722, "alpha": 90.0, "beta": 90.0, "gamma": 120.0}, "bulk_modulus_at_fixed_shape_and_sites_GPa": 140, "unstrained_gap_eV": 0.08, "atoms": [{"element": "N", "neighbours_ang": "3 In at 2.162, 1 In at 2.170", "bader_charge_e": -1.56}, {"element": "In", "neighbours_ang": "3 N at 2.162, 1 N at 2.170", "bader_charge_e": 1.53}]}, "structure_r2SCAN": {"space_group": "R3m (160)", "cell_ang": [[3.548, 0.0, 0.0], [1.774, 3.072, 0.0], [-1.774, -1.024, 51.531]], "atoms_ang": ["In 0.000 0.000 -0.016", "N 0.000 0.000 2.154", "In 3.548 2.048 2.845", "N 3.548 2.048 5.015", "In 0.000 0.000 5.706", "N 0.000 0.000 7.876", "In 3.548 2.048 8.567", "N 3.548 2.048 10.737", "In 0.000 0.000 11.428", "N 0.000 0.000 13.597", "In 3.548 2.048 14.290", "N 3.548 2.048 16.458", "In 0.000 0.000 17.152", "N 0.000 0.000 19.319", "In 3.548 2.048 20.015", "N 3.548 2.048 22.180", "In 0.000 0.000 22.881", "N 0.000 0.000 25.051", "In 1.774 1.024 25.756", "N 1.774 1.024 27.929", "In 3.548 2.048 28.627", "N 3.548 2.048 30.796", "In 1.774 1.024 31.487", "N 1.774 1.024 33.657", "In 3.548 2.048 34.348", "N 3.548 2.048 36.519", "In 1.774 1.024 37.209", "N 1.774 1.024 39.380", "In 3.548 2.048 40.070", "N 3.548 2.048 42.241", "In 1.774 1.024 42.931", "N 1.774 1.024 45.101", "In 3.548 2.048 45.792", "N 3.548 2.048 47.963", "In 1.774 1.024 48.653", "N 1.774 1.024 50.824"]}, "notes_on_the_results": {"doubts": ["In HSE06 the DFT code warned of excitonic_instability. That is a numerical caution on a cell with little or no gap, and not a finding."]}, "run_times": ["r²SCAN relaxation of the perfect crystal, in the DFT code (4 atoms): 14 s on 8 vCPUs (AMD EPYC).", "r²SCAN relaxation of a fault, with single points of it and of the perfect crystal, in the DFT code, in which at least one calculation stopped for want of memory (36 atoms): 1,517 s on 16 vCPUs (Intel Xeon).", "HSE06 single points on r²SCAN's structures, in the DFT code (36 atoms): 40 s on one H100.", "PBEsol search for the perfect crystal's volume, in the DFT code (4 atoms): 5 s on 8 vCPUs (AMD EPYC).", "PBEsol single points on r²SCAN's structures, in the DFT code (36 atoms): 22 s on one H100.", "LDA search for the perfect crystal's volume, in the DFT code (4 atoms): 6 s on 8 vCPUs (AMD EPYC).", "LDA single points on r²SCAN's structures, in the DFT code (36 atoms): 245 s on 32 vCPUs (AMD EPYC 9755)."]}